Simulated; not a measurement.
{"formula": "MgCd4S5", "space_group": "R3m", "property": "point defect", "of": {"defect": "S vacancy", "site": ["S", "3a", 0, 0, 0.1497]}, "method": {"name": "DD-RSH-CAM supercell at one k-point, with the atoms held where r²SCAN+rVV10 left them after a search in PBEsol, and corrected for its size", "program": "VASP 6.6.1, with our DFT code for the band gap and the permittivities, and pydefect 0.10.1 for the correction", "known_error": "Seven anion vacancies' levels were 0.2 eV from measured ones on average."}, "notes": ["The remaining notes are on the crystal's structure and ground state.", "The gap in r²SCAN+rVV10 is typically 20 to 30% too narrow, by our tests."], "structure": {"cell": {"a": 4.108, "c": 50.325}, "sites": [["Mg", "3a", 0, 0, 0], ["Cd", "3a", 0, 0, 0.2], ["Cd", "3a", 0, 0, 0.398], ["Cd", "3a", 0, 0, 0.6008], ["Cd", "3a", 0, 0, 0.7991], ["S", "3a", 0, 0, 0.1497], ["S", "3a", 0, 0, 0.3476], ["S", "3a", 0, 0, 0.5506], ["S", "3a", 0, 0, 0.7488], ["S", "3a", 0, 0, 0.9515]], "relaxed_in": "r²SCAN+rVV10", "starting_structure": "a calculated one from the Alexandria database"}, "values": {"host_band_gap_eV": 3.05, "stable_charges": [2, 0], "transition_levels": [{"charges": "+2/0", "above_valence_band_eV": 1.76, "below_conduction_band_eV": 1.29}]}, "ground_state": {"method": "r²SCAN+rVV10", "program": "our DFT code", "energy_above_hull_meV_per_atom": 16, "magnetic_order": "none"}, "notes_on_the_results": {"notes": ["Charges from +2 to −2 were calculated, in a supercell of 70 atoms whose images lie 10.9 Å apart. There, at one mean-value k-point, away from Γ, VASP relaxed 15 defect structures with PBEsol, and then, with r²SCAN+rVV10, the best at each charge that the defect held. A relaxation stops, often at its first step in the second functional, once it is predicted to gain under 4 meV more in the first or 8 meV in the second, and that gain is counted. One that runs out of steps may have up to 50 meV left. The size correction (after Kumagai and Oba) uses a static permittivity of 8.2 to 8.3 by axis. Of three sites it is on the one that is lowest at a charge of +2, by 0.01 and 0.71 eV in PBEsol. Its other charges were started only there, and on another site its levels may differ. Of the five sites that S has, only three were calculated.", "VASP then ran DD-RSH-CAM on five of the defect's structures and on the perfect cell, with the atoms held. Those are the states that were stable in r²SCAN or might become so, and the hybrid hasn't tested any other charge. The valence-band top is the perfect cell's highest level, moved by r²SCAN's step from its k-point to the true top, and the gap of 3.1 eV is DD-RSH-CAM's by our DFT code. DD-RSH-CAM's share of exact exchange falls from 100% at short range to 20% at long range, which is the inverse of the crystal's electronic permittivity, and is half way between at 0.4 Å.", "As the Fermi level rises through the gap, the defect's charge goes from +2 to 0. (+2/0) lies 1.76 eV above the valence-band top and 1.29 eV below the conduction-band bottom. It takes more than one electron at once (negative U), and there the charge +1 lies 0.39 eV higher. No negative state was found to be stable in the gap (though the crossing (0/−1) lies only 0.19 eV inside the conduction band).", "Counting from the valence-band top, the study from r²SCAN+rVV10's energies, in HSE06's gap of 2.4 eV, has (+2/0) at 1.03 eV. That puts (+2/0) 1.36 eV below HSE06's conduction-band bottom.", "At a charge of +2, its 4 nearest Cd (at first 2.53 Å away) move about 0.6 Å outwards. At a charge of 0, its 4 nearest Cd (at first 2.53 Å away) move by up to 0.3 Å outwards and 0.6 Å inwards."]}, "run_times": {"this_property": ["Our DFT code, r²SCAN DFPT permittivity and Born charges with their ground state (10 atoms, 100 k-points, further k-points of its own for the field's response): 23 s on 16 vCPUs (AMD EPYC).", "Our DFT code, RPA@r²SCAN dielectric matrix at one q-point with its ground state (10 atoms, 4 k-points, 1,023 empty bands, 150 eV screening cutoff): 18 s on 16 vCPUs (AMD EPYC).", "Our DFT code, DD-RSH-CAM single point (10 atoms, 49 k-points): 42 s on 16 vCPUs (AMD EPYC).", "Our DFT code, r²SCAN single point, 2 runs (10 atoms): 7 s (49 k-points) and 14 s (196 k-points) on 4 vCPUs (AMD EPYC).", "Our DFT code, r²SCAN single point with band energies, 3 runs (10 atoms): from 8 s (49 k-points, bands at 3 k-points) to 14 s (49 k-points, bands at 28 k-points) on 4 vCPUs (AMD EPYC), summing to 35 s.", "Our DFT code, HSE06 single point (10 atoms, 49 k-points): 30 s on 16 vCPUs (AMD EPYC).", "Our DFT code, r²SCAN DFPT Γ-point phonons, permittivity and Born charges with their ground state (10 atoms, 100 k-points, further k-points of its own for the field's response): 67 s on 16 vCPUs (AMD EPYC).", "pydefect, finite-size charge corrections, 20 runs: 2 to 3 s each on 4 vCPUs, summing to 47 s.", "Its runs, timed or not, include those on the perfect crystal, and the semilocal search for the defect's structures."]}}